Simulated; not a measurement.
{"material": "amorphous SiO₂/largely crystalline HfO₂ with an oxide layer of 75% La and 25% B", "family": "dipole layers between amorphous silica and largely crystalline hafnia", "design": {"dopant": "B", "codopant": "La", "share": 75}, "added_cations_1e14_per_cm2": {"B": 1.81, "La": 5.44}, "method": "Learned potentials made this structure. NEP89 quenched the two films, and PET-MAD relaxed them, and then, with every mass set to 25 u, melted the middle of the stack at 5000 K, held it at 3200 K for 4.5 ps, cooled it to 1400 K in 9 ps and then to 100 K, and relaxed it. r²SCAN at 500 eV (PAW, Γ point, dipole correction) then relaxed it for up to 12 steps, towards 0.12 eV/Å. Atoms tagged 0 stayed where the potentials put them, and those tagged 2 moved as one body. The undoped stacks' and crystalline oxides' values were calculated beforehand in the DFT code, with the same PAW files. A threshold shift is the vacuum step of a blank, which is the same stack with a layer of HfO₂, less this stack's.", "check_against_measurements": "This method missed its check: for six elements, differences between mean shifts were 0.32 V off, where 0.25 was allowed and predicting no change gives 0.44. That supports a large change's direction, and not its size. The other quantities are unchecked.", "limits": "There is no silicon channel, gate metal or fixed charge, and the layer was put at the interface by hand. The potentials have no explicit long-range electrostatics. PET-MAD's energies favour large dipoles more than r²SCAN's do, so it probably exaggerates differences between layers. The slab's free faces can set its gap. The melt's height is fixed by an assumed volume for each oxide, which the added thickness mostly repeats.", "note": "This is one small glass. Its step scatters from glass to glass by 0.6 to 1.2 V, depending on the layer, so only the mean of many is a prediction. A state's shares are as the DFT code divides it among the atoms, and another division would give other shares.", "zero_of_the_shifts": "The blank only adds HfO₂ to HfO₂, which should shift nothing, yet its vacuum step lies 0.26 ± 0.05 V from that of the stack with no layer, for an unknown cause. So the zero of these shifts is unsure by about that much, and those from the blank were mostly more negative than the measured ones.", "threshold_shift_of_all_cells_V": {"mean": -0.609, "standard_error": 0.068, "cells": 127, "mean_from_the_stack_with_no_layer": -0.345}, "r2SCAN": {"vacuum_step_hafnia_less_silica_eV": -0.504, "slab_gap_eV": 4.024, "highest_filled_state_shares": {"Si": 0.0, "O": 0.94, "Hf": 0.02, "B": 0.0, "La": 0.03}, "lowest_empty_state_shares": {"Si": 0.01, "O": 0.24, "Hf": 0.16, "B": 0.0, "La": 0.58}, "threshold_shift_V": -1.588, "largest_force_left_eV_per_angstrom": 0.106, "dopants": {"B": {"effective_coordination_number": 2.97, "oxygen_bond_angstrom": 1.383, "share_of_its_oxygens_on_Si": 0.67, "share_of_its_oxygens_on_Hf": 0.0}, "La": {"effective_coordination_number": 4.71, "oxygen_bond_angstrom": 2.414, "share_of_its_oxygens_on_Si": 0.5, "share_of_its_oxygens_on_Hf": 0.45}}, "Si_O_Si_bridges": 41, "oxygens_on_one_Si": 14, "O_O_bonds": 0}, "structure_from_the_learned_potentials": {"cell_angstrom": [10.5, 10.5, 29.0], "elements": "Si O Si Si Si O O O O Si O O Si O O O O O Si O O Si O O Si Si O Si O Si O O O O Si O O Si O Si O O O Si Si O Si Si Si O Si O O O Si O O O O O O O O Si O O O O O Si O O O Hf Hf Hf Hf Hf Hf O Hf O Hf O O O O O Hf Hf O O O O Hf O O O Hf O O O O O Hf O O O O Hf Hf Hf Hf O O O O O O O O Hf O Hf O O O Hf O O O O Hf O O O O Hf O Hf O O Hf O B La O O O B O O O La La O La O La O O O O La", "tags": "11110110001110111110001100100110001001000111100100111100011001000011011112122121111121212221122221111212121121221211221111211221112211222222122211111111111111111111", "positions_angstrom": [[8.053, 7.257, 14.912], [8.821, 8.02, 16.133], [8.626, 7.103, 12.052], [2.403, 7.494, 9.592], [8.864, 7.868, 6.427], [10.282, 2.361, 12.402], [1.719, 6.431, 10.636], [5.533, 2.681, 6.764], [7.373, 4.471, 6.124], [2.384, 2.802, 8.98], [1.805, 6.184, 13.36], [8.58, 3.503, 10.528], [5.784, 6.565, 11.172], [10.433, 10.126, 8.655], [5.181, 0.086, 10.879], [8.67, 1.076, 9.852], [9.963, 6.163, 12.024], [3.534, 1.896, 9.755], [7.811, 7.435, 9.455], [9.747, 3.645, 5.476], [7.304, 3.575, 8.568], [9.928, 2.061, 5.856], [4.612, 6.771, 12.237], [6.523, 7.953, 14.704], [4.35, 5.27, 8.884], [6.373, 3.944, 7.275], [2.726, 8.856, 10.428], [0.784, 9.171, 7.643], [3.167, 4.187, 8.765], [0.991, 6.752, 12.08], [8.727, 7.839, 13.504], [6.188, 0.344, 5.746], [8.029, 0.079, 7.591], [1.421, 7.861, 8.329], [1.192, 2.06, 11.619], [2.064, 2.247, 7.517], [4.922, 0.519, 8.098], [5.732, 10.472, 16.252], [10.311, 8.581, 6.506], [8.949, 4.845, 6.257], [3.718, 6.763, 8.964], [0.845, 8.389, 12.136], [7.18, 6.307, 12.027], [8.534, 4.427, 9.156], [4.945, 1.11, 9.633], [1.906, 10.106, 6.96], [2.13, 1.106, 6.383], [7.685, 2.106, 10.605], [5.07, 1.144, 6.598], [5.334, 5.141, 7.616], [5.88, 0.603, 12.3], [8.638, 8.089, 10.715], [6.146, 2.167, 9.976], [8.152, 5.875, 9.659], [7.746, 10.481, 5.985], [3.649, 1.097, 5.8], [9.071, 6.394, 5.752], [5.221, 5.164, 10.323], [4.957, 1.631, 13.108], [9.815, 1.931, 7.485], [0.899, 1.515, 5.385], [2.911, 9.596, 13.103], [9.45, 4.824, 7.814], [9.256, 0.728, 8.424], [8.181, 7.773, 7.912], [7.981, 8.925, 5.546], [2.365, 2.658, 12.57], [7.32, 1.427, 12.044], [8.751, 1.072, 5.268], [1.99, 9.509, 11.766], [6.241, 7.555, 9.921], [1.198, 2.796, 10.102], [1.657, 1.096, 19.983], [7.039, 9.247, 23.303], [5.199, 7.792, 18.507], [8.789, 6.663, 22.204], [5.286, 1.412, 22.201], [3.593, 4.975, 19.536], [5.287, 6.661, 22.205], [0.091, 6.277, 17.928], [7.074, 5.159, 19.533], [5.291, 9.129, 19.968], [8.772, 2.505, 18.584], [1.854, 3.865, 19.55], [1.786, 0.042, 23.672], [7.208, 3.816, 17.788], [0.042, 5.255, 21.725], [1.775, 6.388, 19.963], [0.038, 9.25, 23.304], [1.787, 6.662, 22.208], [0.034, 0.004, 21.72], [8.586, 9.161, 19.382], [1.892, 3.595, 15.95], [3.536, 10.499, 21.717], [0.038, 3.998, 23.306], [7.039, 2.525, 21.914], [1.785, 2.848, 23.729], [5.348, 6.42, 20.077], [8.966, 7.59, 18.189], [3.576, 1.26, 18.212], [8.871, 6.44, 19.956], [8.789, 8.099, 23.731], [3.747, 3.705, 17.882], [5.287, 0.04, 23.674], [6.952, 10.368, 19.616], [0.039, 7.78, 21.913], [5.423, 3.925, 19.756], [5.287, 1.186, 20.064], [8.786, 0.041, 23.678], [3.402, 10.327, 19.603], [8.789, 1.412, 22.203], [3.538, 9.248, 23.302], [0.06, 10.297, 19.574], [1.787, 8.102, 23.732], [8.797, 1.138, 20.159], [7.021, 6.771, 18.108], [7.04, 10.498, 21.718], [3.537, 7.774, 21.916], [7.135, 1.328, 18.251], [0.151, 8.893, 17.906], [1.655, 0.935, 16.491], [5.275, 2.406, 18.351], [0.037, 2.532, 21.911], [1.932, 2.602, 17.716], [7.038, 10.262, 15.193], [7.038, 7.774, 21.914], [8.784, 5.29, 23.675], [1.89, 7.668, 18.222], [10.033, 0.994, 17.992], [3.671, 6.436, 18.142], [5.288, 2.848, 23.728], [3.534, 5.247, 21.722], [0.133, 4.972, 19.566], [1.739, 9.085, 19.804], [7.035, 5.248, 21.72], [3.537, 2.525, 21.914], [5.286, 5.289, 23.678], [3.536, 3.996, 23.305], [8.789, 2.849, 23.731], [1.785, 1.414, 22.2], [8.78, 3.951, 19.952], [5.288, 8.099, 23.728], [7.038, 3.996, 23.303], [1.787, 5.291, 23.684], [6.597, 9.307, 14.29], [4.229, 4.032, 12.488], [3.514, 8.924, 18.063], [10.428, 3.591, 17.932], [6.13, 9.568, 17.581], [10.129, 1.84, 13.7], [4.477, 9.811, 15.442], [1.414, 0.46, 11.346], [9.187, 2.265, 14.601], [10.115, 10.422, 15.977], [3.665, 7.76, 14.358], [6.201, 9.655, 13.035], [0.697, 5.393, 15.603], [8.234, 5.669, 15.077], [7.112, 3.502, 15.228], [1.996, 7.257, 16.089], [5.348, 4.333, 14.25], [5.503, 1.604, 16.316], [0.522, 0.833, 14.041], [2.922, 1.17, 14.608]]}, "structure_after_r2SCAN": {"cell_angstrom": [10.5, 10.5, 29.0], "elements": "Si O Si Si Si O O O O Si O O Si O O O O O Si O O Si O O Si Si O Si O Si O O O O Si O O Si O Si O O O Si Si O Si Si Si O Si O O O Si O O O O O O O O Si O O O O O Si O O O Hf Hf Hf Hf Hf Hf O Hf O Hf O O O O O Hf Hf O O O O Hf O O O Hf O O O O O Hf O O O O Hf Hf Hf Hf O O O O O O O O Hf O Hf O O O Hf O O O O Hf O O O O Hf O Hf O O Hf O B La O O O B O O O La La O La O La O O O O La", "tags": "11110110001110111110001100100110001001000111100100111100011001000011011112122121111121212221122221111212121121221211221111211221112211222222122211111111111111111111", "positions_angstrom": [[8.041, 7.283, 14.743], [8.817, 8.075, 15.919], [8.617, 7.119, 11.965], [2.4, 7.482, 9.568], [8.864, 7.868, 6.427], [10.201, 2.392, 12.246], [1.688, 6.379, 10.545], [5.533, 2.681, 6.764], [7.373, 4.471, 6.124], [2.384, 2.802, 8.98], [1.829, 5.929, 13.162], [8.556, 3.536, 10.529], [5.756, 6.608, 11.126], [10.433, 10.126, 8.655], [5.143, 0.105, 10.847], [8.686, 1.106, 9.845], [9.924, 6.134, 11.947], [3.524, 1.904, 9.744], [7.786, 7.444, 9.427], [9.747, 3.645, 5.476], [7.304, 3.575, 8.568], [9.928, 2.061, 5.856], [4.549, 6.879, 12.13], [6.517, 7.969, 14.563], [4.35, 5.27, 8.884], [6.373, 3.944, 7.275], [2.7, 8.837, 10.404], [0.784, 9.171, 7.643], [3.167, 4.187, 8.765], [0.972, 6.66, 11.994], [8.734, 7.911, 13.372], [6.188, 0.344, 5.746], [8.029, 0.079, 7.591], [1.421, 7.861, 8.329], [1.113, 2.001, 11.517], [2.064, 2.247, 7.517], [4.922, 0.519, 8.098], [5.81, 10.571, 15.988], [10.311, 8.581, 6.506], [8.949, 4.845, 6.257], [3.718, 6.763, 8.964], [0.893, 8.292, 12.154], [7.151, 6.357, 11.979], [8.524, 4.439, 9.154], [4.936, 1.128, 9.618], [1.906, 10.106, 6.96], [2.13, 1.106, 6.383], [7.68, 2.126, 10.585], [5.07, 1.144, 6.598], [5.334, 5.141, 7.616], [5.854, 0.645, 12.246], [8.652, 8.106, 10.644], [6.158, 2.155, 9.922], [8.112, 5.883, 9.632], [7.746, 10.481, 5.985], [3.649, 1.097, 5.8], [9.071, 6.394, 5.752], [5.198, 5.18, 10.326], [4.972, 1.692, 13.062], [9.815, 1.931, 7.485], [0.899, 1.515, 5.385], [2.875, 9.663, 13.024], [9.45, 4.824, 7.814], [9.256, 0.728, 8.424], [8.181, 7.773, 7.912], [7.981, 8.925, 5.546], [2.303, 2.588, 12.433], [7.313, 1.443, 12.013], [8.751, 1.072, 5.268], [1.945, 9.492, 11.718], [6.218, 7.583, 9.872], [1.148, 2.772, 10.027], [1.674, 1.236, 19.512], [7.064, 9.363, 22.924], [5.232, 7.867, 18.173], [8.814, 6.779, 21.825], [5.312, 1.527, 21.823], [3.606, 5.062, 19.181], [5.312, 6.776, 21.826], [0.094, 6.334, 17.615], [7.082, 5.242, 19.173], [5.3, 9.217, 19.632], [8.778, 2.601, 18.184], [1.861, 3.953, 19.248], [1.811, 0.158, 23.294], [7.174, 3.896, 17.43], [0.067, 5.37, 21.346], [1.811, 6.483, 19.595], [0.063, 9.366, 22.925], [1.812, 6.777, 21.83], [0.059, 0.12, 21.341], [8.617, 9.264, 19.085], [1.954, 3.456, 15.623], [3.561, 10.615, 21.339], [0.063, 4.113, 22.927], [7.064, 2.64, 21.535], [1.81, 2.964, 23.35], [5.356, 6.512, 19.716], [8.994, 7.67, 17.93], [3.676, 1.289, 17.822], [8.884, 6.525, 19.638], [8.814, 8.214, 23.352], [3.721, 3.742, 17.588], [5.312, 0.156, 23.296], [6.978, 10.465, 19.261], [0.064, 7.896, 21.535], [5.442, 4.027, 19.417], [5.329, 1.294, 19.698], [8.811, 0.156, 23.3], [3.455, 10.385, 19.228], [8.814, 1.528, 21.825], [3.563, 9.363, 22.923], [0.078, 10.397, 19.207], [1.812, 8.217, 23.354], [8.822, 1.271, 19.781], [7.048, 6.858, 17.781], [7.065, 10.613, 21.339], [3.562, 7.889, 21.538], [7.163, 1.405, 17.877], [0.166, 8.946, 17.615], [1.653, 0.851, 16.32], [5.317, 2.517, 18.018], [0.062, 2.648, 21.532], [1.95, 2.544, 17.497], [7.124, 10.289, 14.969], [7.064, 7.89, 21.536], [8.81, 5.406, 23.297], [1.913, 7.746, 17.884], [9.986, 1.059, 17.626], [3.72, 6.496, 17.758], [5.313, 2.964, 23.349], [3.559, 5.363, 21.343], [0.155, 5.035, 19.23], [1.78, 9.203, 19.457], [7.06, 5.364, 21.341], [3.562, 2.64, 21.536], [5.311, 5.405, 23.299], [3.561, 4.112, 22.927], [8.814, 2.964, 23.352], [1.81, 1.529, 21.821], [8.796, 4.046, 19.551], [5.313, 8.215, 23.35], [7.063, 4.112, 22.925], [1.812, 5.407, 23.306], [6.606, 9.314, 14.119], [3.827, 4.347, 12.453], [3.545, 8.978, 17.701], [10.484, 3.665, 17.554], [6.179, 9.664, 17.313], [10.072, 1.906, 13.552], [4.571, 9.865, 15.207], [1.288, 0.394, 11.24], [9.158, 2.358, 14.461], [10.062, 10.404, 15.684], [3.688, 7.841, 14.291], [6.186, 9.651, 12.882], [0.669, 5.237, 15.44], [8.224, 5.699, 14.866], [6.99, 3.572, 14.868], [1.959, 7.282, 15.794], [5.154, 4.528, 14.08], [5.549, 1.694, 15.986], [0.473, 0.902, 13.862], [2.95, 1.245, 14.48]]}, "run_times": ["melt and quench of 2 cells with the learned potential PET-MAD, 64 runs (164 atoms): 2,073 to 5,187 s each on 4 vCPUs (AMD EPYC, Intel Xeon).", "r²SCAN relaxation, 127 runs (164 atoms): 141 to 1,256 s each on 16 vCPUs (AMD EPYC, Intel Xeon).", "HSE06 single point, 4 runs (164 atoms): 614 to 1,033 s each on 16 vCPUs (Intel Xeon)."]}